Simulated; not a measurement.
{"formula": "CaAg3Au", "space_group": "I4mm", "property": "optical response and colour of a metal", "method": {"name": "r²SCAN", "program": "dft", "known_error": "In our tests on 21 metals, its reflectance near 633 nm missed the measured one by 4 percentage points in the median, but by 19 to 28 in copper, TiN and AuAl₂, and in an earlier test by 38 in VN."}, "notes": ["The spectrum is that of independent particles, without local fields or spin–orbit coupling. The free electrons' damping isn't calculated, but taken as 0.1 eV. The transitions between bands are smeared by 0.1 eV, and their lifetimes, which would smooth peaks and dips, are left out.", "A reflectance is a flat surface's at normal incidence, and the colour is that of its mirror reflection in daylight. They and ε are means over polarisations. The film is free-standing and has that mean ε, and the sunlight is AM1.5G. The sphere is far smaller than the wavelength, and a value for a range is a mean over photon energy. The dip is the lowest clear local minimum from 390 to 750 nm, and its place is only rough.", "r²SCAN puts the filled d bands of Ag and Au too high, so any transitions from them begin too low, in a true metal by some tenths of an eV.", "The lowest plasmon is taken as the first energy at which ε₁ rises through zero with an ε₂ under 2, or under 5 if that zero is sharp. The strongest peak of energy loss can lie far higher."], "values": {"unscreened_plasma_energy_of_free_electrons_eV": 5.49, "least_unscreened_plasma_energy_over_polarisations_eV": 4.77, "polarisation_of_plasmon_and_onset": "along c", "lowest_plasmon_eV": 7.44, "interband_onset_eV": null, "reflectance_percent": {"450 nm": 61, "550 nm": 72, "633 nm": 71, "650 nm": 69}, "permittivity_at_633_nm": {"ε1": -11, "ε2": 14}, "dip_in_reflectance": {"wavelength_nm": 700, "reflectance_percent": 66}, "interband_ε2": {"0.5 eV": 79, "0.75 eV": 29, "1 eV": 20, "1.25 eV": 17, "1.5 eV": 13, "2 eV": 13, "3 eV": 4.0, "5 eV": 4.5}, "plasmonic_quality_−ε1/ε2_at_633_nm": 0.81, "colour_CIELAB": {"L*": 88, "a*": -3, "b*": 9, "C*": 9}, "sunlight_absorbed_by_an_opaque_piece_percent": 29, "daylight_through_a_10_nm_film_percent": 39, "width_of_hyperbolic_range_eV": 0.0, "absorption_of_a_small_sphere_in_water_um2_per_um3": {"400 to 700 nm": 39, "700 to 1350 nm": 5.3}, "mean_interband_ε2_from_800_to_2500_nm": 26}, "structure": {"cell": {"a": 4.036, "c": 13.188}, "sites": [["Ca", "2a", 0, 0, 0], ["Ag", "2a", 0, 0, 0.3835], ["Ag", "4b", 0, 0.5, 0.2372], ["Au", "2a", 0, 0, 0.5872]], "relaxed_in": "r²SCAN", "starting_structure": "a calculated one from the Alexandria database"}, "ground_state": {"method": "r²SCAN", "program": "dft", "energy_above_hull_meV_per_atom": 79, "magnetic_order": "none"}, "notes_on_the_results": {"notes": ["The free electrons' plasma energy is 5.49 eV (4.8 across c and 6.7 along c). The plasmon is given for light polarised along c, where the crystal conducts best. That polarisation's ε₁ first rises through zero at 3.44 eV, but with an ε₂ of 2.9 that is too damped to count as a plasmon. With such a loss a zero counts only if its width is under a fifth of its energy, and this one's width is 1.05 eV. The lowest zero that is sharp, or has little loss, is the plasmon at 7.44 eV. By axis, the lowest plasmons are: 7.67 eV (a zero at 3.68 eV is too damped) across c and 7.44 eV (a zero at 3.44 eV is too damped) along c.", "Up to 8 eV, the mean ε₂ of the transitions between bands has a local peak of 4.8 at 4.1 eV. For light polarised along c, the ε₂ of the transitions between bands is already over 1 at 0.3 eV, the lowest energy that is looked at, so no onset is given. A clear window, in which it stays under 1 just above the plasmon, is looked for only where the plasmon lies under 5 eV.", "At 633 nm, by axis, ε is −9.7 + 18i across c and −15 + 5.9i along c. Depending on the polarisation, it reflects 64% across c and 83% along c, a contrast of 19 points.", "Between 0.5 and 5 eV, a small sphere of it in water absorbs with its most prominent peak at 3.02 eV, where its cross-section for each volume is 88 μm² per μm³ and ε is −3.1 + 2.3i for the polarisation that absorbs most. The sphere's plasmon needs ε₁ near −3.5 and a small ε₂.", "From 3.93 eV to 4.37 eV, ε₁ is negative for one polarisation and positive for another, and that is the widest of several such stretches. But to count as hyperbolic it has to be larger in size than ε₂ in both, and no such range is 0.05 eV wide. Within that stretch it comes nearest at 4.12 eV, where ε is −0.39 + 5.1i across c and 0.66 + 4.5i along c."]}, "run_times": {"this_property": ["r²SCAN single point with independent-particle optics (5 atoms, 576 k-points, 81 bands, k·p interpolation between the k-points): 37 s on 4 vCPUs (AMD EPYC)."]}}